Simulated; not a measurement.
{"formula": "Ba2Zn2As2O", "space_group": "C2/m", "property": "infrared spectrum", "method": {"name": "r²SCAN, from the harmonic vibrations at Γ and the Born charges", "program": "dft", "known_error": "In our tests of r²SCAN on 200 measured infrared and Raman lines of 41 crystals, half of the frequencies were within 1.6% and nine in ten within 7%, soft ones worst, but no intensity was compared with a measurement."}, "notes": ["By symmetry, the optical modes are 6Ag + 3Bg, seen in Raman spectra alone; and 3Au + 6Bu, seen in infrared spectra alone.", "Only a few kinds of bond are examined in naming a mode's motion, so it may also stretch others.", "The lines are at their harmonic, transverse frequencies. Stability away from Γ wasn't calculated. Intensities are areas, averaged over directions and for a mole of the formula as it's written. A relative one has the largest as 100, and is null where symmetry forbids the line. Brackets give the direction of the field that is absorbed. Only the main shares of the kinetic energy are given.", "The remaining notes are on the crystal's structure and ground state.", "The gap of an oxide of Zn, Cd, In or tetravalent Sn in r²SCAN is often half the real one."], "structure": {"cell": {"a": 12.228, "b": 4.127, "c": 7.495, "beta": 122.56}, "sites": [["Ba", "4i", 0.4558, 0, 0.7148], ["Zn", "4i", 0.1906, 0, 0.081], ["As", "4i", 0.1907, 0, 0.7293], ["O", "2a", 0, 0, 0]], "relaxed_in": "r²SCAN", "starting_structure": "a calculated one, made by putting other elements into a structure from the Materials Project or the Crystallography Open Database and relaxing it with the learned potential PET-OMat"}, "values": {"infrared_active_lines": 9, "strongest_line_cm-1": 390, "its_intensity_km_per_mol": 1249, "total_intensity_km_per_mol": 3694, "highest_polar_longitudinal_frequency_cm-1": 460, "lines": [{"frequency_cm-1": 58, "symmetry": "Bg", "relative_intensity": null, "raman_active": true, "kinetic_energy": "Ba 99%"}, {"frequency_cm-1": 81, "symmetry": "Ag", "relative_intensity": null, "raman_active": true, "kinetic_energy": "Ba 87%"}, {"frequency_cm-1": 83, "symmetry": "Bu (⊥ b)", "relative_intensity": 21, "raman_active": false, "kinetic_energy": "Ba 51%, As 32%, Zn 15%"}, {"frequency_cm-1": 92, "symmetry": "Au (∥ b)", "relative_intensity": 15, "raman_active": false, "kinetic_energy": "Ba 52%, As 26%, Zn 21%"}, {"frequency_cm-1": 96, "symmetry": "Bg", "relative_intensity": null, "raman_active": true, "kinetic_energy": "As 54%, Zn 45%"}, {"frequency_cm-1": 97, "symmetry": "Ag", "relative_intensity": null, "raman_active": true, "kinetic_energy": "Ba 76%"}, {"frequency_cm-1": 116, "symmetry": "Bu (⊥ b)", "relative_intensity": 8, "raman_active": false, "kinetic_energy": "Ba 44%, Zn 42%"}, {"frequency_cm-1": 118, "symmetry": "Ag", "relative_intensity": null, "raman_active": true, "kinetic_energy": "Zn 71%, As 27%", "motion": "turns Zn₂O groups"}, {"frequency_cm-1": 131, "symmetry": "Bu (⊥ b)", "relative_intensity": 37, "raman_active": false, "kinetic_energy": "As 62%, Zn 30%", "motion": "stretches Zn–As"}, {"frequency_cm-1": 148, "symmetry": "Ag", "relative_intensity": null, "raman_active": true, "kinetic_energy": "As 46%, Zn 28%, Ba 25%"}, {"frequency_cm-1": 155, "symmetry": "Ag", "relative_intensity": null, "raman_active": true, "kinetic_energy": "As 75%, Zn 18%", "motion": "stretches Zn–As"}, {"frequency_cm-1": 188, "symmetry": "Bu (⊥ b)", "relative_intensity": 7, "raman_active": false, "kinetic_energy": "Zn 57%, As 37%", "motion": "shifts Zn₂O groups"}, {"frequency_cm-1": 197, "symmetry": "Au (∥ b)", "relative_intensity": 70, "raman_active": false, "kinetic_energy": "Zn 45%, O 35%, As 20%", "motion": "bends Zn₂O groups"}, {"frequency_cm-1": 204, "symmetry": "Ag", "relative_intensity": null, "raman_active": true, "kinetic_energy": "Zn 59%, As 38%", "motion": "stretches Zn–O symmetrically"}, {"frequency_cm-1": 208, "symmetry": "Bg", "relative_intensity": null, "raman_active": true, "kinetic_energy": "Zn 54%, As 46%", "motion": "stretches Zn–As"}, {"frequency_cm-1": 210, "symmetry": "Au (∥ b)", "relative_intensity": 1, "raman_active": false, "kinetic_energy": "O 61%, As 28%", "motion": "stretches Zn–As"}, {"frequency_cm-1": 246, "symmetry": "Bu (⊥ b)", "relative_intensity": 36, "raman_active": false, "kinetic_energy": "O 92%", "motion": "bends Zn₂O groups"}, {"frequency_cm-1": 390, "symmetry": "Bu (⊥ b)", "relative_intensity": 100, "raman_active": false, "kinetic_energy": "O 95%", "motion": "stretches Zn–O antisymmetrically"}]}, "ground_state": {"method": "r²SCAN", "program": "dft", "energy_above_hull_meV_per_atom": 0, "magnetic_order": "none"}, "notes_on_the_results": {"notes": ["The Born charges, as means over directions and each element's atoms, are 2.87 for Ba, 1.86 for Zn, −3.03 for As and −3.41 for O. A line's dipole needn't follow from the mean Born charges, since their principal values run from 1.41 to 2.27 for Zn, from −3.52 to −2.37 for As and from −4.74 to −2.59 for O."]}, "run_times": {"this_property": ["r²SCAN DFPT Γ-point phonons, permittivity and Born charges with their ground state (7 atoms, 144 k-points, 735-point k-mesh for the density and further k-points of its own for the field's response): 2.1 min on 16 vCPUs (AMD EPYC)."]}}